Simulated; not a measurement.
{"formula": "Pb5AuCl12", "space_group": "C2/m", "property": "electric field gradients and quadrupole couplings", "method": {"name": "r²SCAN+rVV10", "program": "dft", "known_error": "These runs use the DFT code's usual PAW data, as the ground state did."}, "notes": ["The gradients are for atoms at rest. Vzz is the tensor's principal value of largest size. A coupling is the size of eQVzz/h, for the isotope's tabulated quadrupole moment Q (Stone, IAEA, INDC(NDS)-0833, 2021). A site's number counts its element's sites in the structure's order.", "Spin–orbit coupling is left out, which can move the gradients at and beside Pb and Au. In our tests it moved some heavy elements' by next to nothing, and Bi's in Bi₂Se₃ by over half.", "We haven't compared a gradient at Pb1, Pb2 and Pb3 with measurement, so the known error doesn't cover it.", "The gradients are those of the magnetic state, whose order, uneven filling of the orbitals or slight distortion can give a site a gradient or an asymmetry that the structure's symmetry forbids. Where it makes a site's atoms differ, the largest is given. An NQR line leaves out the hyperfine field of that order, which would split it.", "The remaining notes are on the crystal's structure and ground state.", "Without a U, the gap in r²SCAN+rVV10 of a compound with moments on an open d shell can be several times too narrow.", "r²SCAN+rVV10 can choose the wrong magnetic order, or give one to a crystal that really has none."], "caution": "Some of these results are doubtful; see the notes after them.", "structure": {"cell": {"a": 7.684, "b": 12.871, "c": 11.23, "beta": 106.75}, "sites": [["Pb", "2a", 0, 0, 0], ["Pb", "4g", 0, 0.3349, 0], ["Pb", "4h", 0, 0.1582, 0.5], ["Au", "2d", 0, 0.5, 0.5], ["Cl", "4i", 0.1869, 0, 0.6465], ["Cl", "4i", 0.3816, 0, 0.1328], ["Cl", "8j", 0.1112, 0.171, 0.8634], ["Cl", "8j", 0.2042, 0.3635, 0.6137]], "relaxed_in": "r²SCAN+rVV10", "starting_structure": "a calculated one from the Alexandria database"}, "values": {"sites": {"Pb1": {"Vzz_1e21_V_per_m2": 13.2, "asymmetry": 0.7}, "Pb2": {"Vzz_1e21_V_per_m2": 13.7, "asymmetry": 0.16}, "Pb3": {"Vzz_1e21_V_per_m2": -15.1, "asymmetry": 0.86}, "Au": {"Vzz_1e21_V_per_m2": 4.49, "asymmetry": 0.39, "Vzz_axis": "at 81° to its shortest bond (to Cl)", "isotope": "197Au", "quadrupole_coupling_size_MHz": 59.4, "highest_NQR_line_MHz": 30.4}, "Cl1": {"Vzz_1e21_V_per_m2": -7.78, "asymmetry": 0.35, "isotope": "35Cl", "quadrupole_coupling_size_MHz": 15.4, "highest_NQR_line_MHz": 7.84}, "Cl2": {"Vzz_1e21_V_per_m2": -2.61, "asymmetry": 0.39, "isotope": "35Cl", "quadrupole_coupling_size_MHz": 5.16, "highest_NQR_line_MHz": 2.64}, "Cl3": {"Vzz_1e21_V_per_m2": -2.15, "asymmetry": 0.31, "isotope": "35Cl", "quadrupole_coupling_size_MHz": 4.24, "highest_NQR_line_MHz": 2.16}, "Cl4": {"Vzz_1e21_V_per_m2": 14.4, "asymmetry": 0.33, "isotope": "35Cl", "quadrupole_coupling_size_MHz": 28.5, "highest_NQR_line_MHz": 14.5}}}, "ground_state": {"method": "r²SCAN+rVV10", "program": "dft", "energy_above_hull_meV_per_atom": 101, "magnetic_order": "antiferromagnetic", "kind_of_order_is_decided_in_this_method": false}, "notes_on_the_results": {"notes": ["By Löwdin's projections in the DFT code, Au's d orbitals hold 9.47 electrons, and dxy + dx²−y² − (dxz + dyz)/2 − dz² is −0.38, with z along the axis of Vzz. These counts move charge from anions to cations, so they compare only between sites with like neighbours, and to about 0.03 electron. A positive imbalance makes Vzz more positive, but uneven p orbitals, which aren't counted, often outweigh it.", "The gradient at Au is less sure than the known error says. Those of linear gold(I) were 11 to 38% too small, and those of square-planar gold(III) up to 1.9 mm/s off, most of all where the measured one is near zero.", "Where the asymmetry is near 1, Vzz's sign and axis say little.", "The remaining notes are on the crystal's structure and ground state.", "The crystal's relaxation moved far from the starting structure.", "The magnetic order is undecided, since the lowest states are too close to rank with confidence. The spins lie 7.5 Å or more apart and hardly couple, so they would be paramagnetic at all but the lowest temperatures.", "The gap depends on the order: in r²SCAN+rVV10 and on the same k-points, another state, with a net moment of 1.0 μB per formula unit, has a gap that is 0.09 eV narrower.", "The ground state's band edges weren't searched for again with spin–orbit coupling, so its gap with that may be too wide."]}, "run_times": {"this_property": ["r²SCAN+rVV10 single point with electric field gradients (36 atoms, 48 k-points, spin-polarised): 52 s on 16 vCPUs (Intel Xeon).", "r²SCAN+rVV10 single point (36 atoms, 48 k-points, spin-polarised): 2.7 min on 16 vCPUs (Intel Xeon).", "Together these used 57 vCPU-minutes."]}}